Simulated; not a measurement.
{"series": "Loss of a proton from Ca(II) with 1 × citrate, at a net charge of q", "what_changes": "the net charge q, by protons", "about": "These values are gathered from the members' own records, and the series may have further members that aren't given here. A pair of members is compared in the methods that have both. The methods disagree on it if two put it in opposite orders, each by more than any stated margin, and it's otherwise too close to tell if one is within that margin. Signs are counted likewise. A percentage is null where the mean size is within the margin. Agreement between methods doesn't show that they're right.", "quantities": [{"quantity": "pKa, with 12 outer waters", "methods_and_checks": ["Single points in def2-TZVPD and SMD water, with any CCSD(T) in a local approximation (DLPNO) and near its basis limit, on B3LYP-D4's structures and vibrations of the lowest forms that a learned potential proposed, at 25 °C. Any CCSD(T) has ωB97M-V's outer waters. All methods share their arrangements, which scatter by about 6 kJ/mol a solute, so small differences between members may be chance. Against 183 pKa values of complexes and oxoacids that were measured, or follow from measured constants, ωB97M-V's values with 12 outer waters were 1.6 powers of ten off on average (26% of their mean size), with a mean error of −0.3. The other methods' average misses were: PBE0-D3(BJ) 2.2, r²SCAN-D4 2.6, CCSD(T) 2.1 (on 81). Between like-charged cases that differ only in the ion or the ligand, the 1548 changes were off by 55% of their measured mean size, and 90% of the 1221 of a power of ten or more had the right sign. Within one oxidation state, the 563 changes were off by 80% of their measured mean size, and 85% of the 362 of a power of ten or more had the right sign. The check of ωB97M-V, whose marks were 2 powers of ten, 50% and 85%, was missed. "], "members": [{"member": "q = 0", "note": "[Ca(C₆H₆O₇)(H₂O)₅] ⇌ [Ca(C₆H₅O₇)(H₂O)₅]⁻ + H⁺.", "ωB97M-V": 4.5, "PBE0-D3(BJ)": 4.0, "r²SCAN-D4": 3.3}, {"member": "q = −1", "note": "[Ca(C₆H₅O₇)(H₂O)₅]⁻ ⇌ [Ca(C₆H₅O₇)(OH)(H₂O)₃]²⁻ + H₂O + H⁺.", "ωB97M-V": 14.6, "PBE0-D3(BJ)": 11.2, "r²SCAN-D4": 12.1}], "agreement": {"margin": 0.5, "all methods": {"on_each_member's_sign": {"agree": 2, "disagree": 0}, "on_each_pair's_order": {"agree": 1, "disagree": 0}}, "PBE0-D3(BJ) against ωB97M-V": {"on_each_member's_sign": {"agree": 2, "disagree": 0}, "on_each_pair's_order": {"agree": 1, "disagree": 0}, "mean_difference": -1.95, "mean_absolute_difference_as_percent_of_the_mean_size": 20.4, "mean_absolute_difference_in_changes_between_members_as_percent_of_their_mean_size": 28.7}, "r²SCAN-D4 against ωB97M-V": {"on_each_member's_sign": {"agree": 2, "disagree": 0}, "on_each_pair's_order": {"agree": 1, "disagree": 0}, "mean_difference": -1.85, "mean_absolute_difference_as_percent_of_the_mean_size": 19.4, "mean_absolute_difference_in_changes_between_members_as_percent_of_their_mean_size": 12.9}}}, {"quantity": "pKa, with no outer waters", "methods_and_checks": ["Single points in def2-TZVPD and SMD water, with any CCSD(T) in a local approximation (DLPNO) and near its basis limit, on B3LYP-D4's structures and vibrations of the lowest forms that a learned potential proposed, at 25 °C. Each species' form was chosen by ωB97M-V, allowing for outer waters, and so needn't be its lowest without them, or in another method. Against 184 pKa values of complexes and oxoacids that were measured, or follow from measured constants, ωB97M-V's values with no outer waters were 3.7 powers of ten off on average (61% of their mean size), with a mean error of −1.6. The other methods' average misses were: PBE0-D3(BJ) 3.7, r²SCAN-D4 3.6, LC-ωPBE-D3(BJ) 3.8, CCSD(T) 4.3 (on 98). Between like-charged cases that differ only in the ion or the ligand, the 1583 changes were off by 91% of their measured mean size, and 87% of the 1256 of a power of ten or more had the right sign. Within one oxidation state, the 564 changes were off by 118% of their measured mean size, and 85% of the 363 of a power of ten or more had the right sign. The check of ωB97M-V, whose marks were 2 powers of ten, 50% and 85%, was missed. "], "members": [{"member": "q = 0", "note": "[Ca(C₆H₆O₇)(H₂O)₅] ⇌ [Ca(C₆H₅O₇)(H₂O)₅]⁻ + H⁺.", "ωB97M-V": 5.4, "PBE0-D3(BJ)": 8.6, "r²SCAN-D4": 7.2, "LC-ωPBE-D3(BJ)": 8.6}, {"member": "q = −1", "note": "[Ca(C₆H₅O₇)(H₂O)₅]⁻ ⇌ [Ca(C₆H₅O₇)(OH)(H₂O)₃]²⁻ + H₂O + H⁺.", "ωB97M-V": 15.9, "PBE0-D3(BJ)": 16.8, "r²SCAN-D4": 16.5, "LC-ωPBE-D3(BJ)": 17.1}], "agreement": {"margin": 0.5, "all methods": {"on_each_member's_sign": {"agree": 2, "disagree": 0}, "on_each_pair's_order": {"agree": 1, "disagree": 0}}, "PBE0-D3(BJ) against ωB97M-V": {"on_each_member's_sign": {"agree": 2, "disagree": 0}, "on_each_pair's_order": {"agree": 1, "disagree": 0}, "mean_difference": 2.05, "mean_absolute_difference_as_percent_of_the_mean_size": 19.2, "mean_absolute_difference_in_changes_between_members_as_percent_of_their_mean_size": 21.9}, "r²SCAN-D4 against ωB97M-V": {"on_each_member's_sign": {"agree": 2, "disagree": 0}, "on_each_pair's_order": {"agree": 1, "disagree": 0}, "mean_difference": 1.2, "mean_absolute_difference_as_percent_of_the_mean_size": 11.3, "mean_absolute_difference_in_changes_between_members_as_percent_of_their_mean_size": 11.4}, "LC-ωPBE-D3(BJ) against ωB97M-V": {"on_each_member's_sign": {"agree": 2, "disagree": 0}, "on_each_pair's_order": {"agree": 1, "disagree": 0}, "mean_difference": 2.2, "mean_absolute_difference_as_percent_of_the_mean_size": 20.7, "mean_absolute_difference_in_changes_between_members_as_percent_of_their_mean_size": 19.0}}}]}